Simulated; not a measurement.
{"material": "Fm-3m Ag(111) on Pm-3m PdCu₃(111)", "family": "joints between two conductors", "design": {"substrate": "PdCu3", "film": "Ag", "fit": 1}, "method": "One abrupt interface between two stoichiometric slabs in vacuum, at 0 K, with the film strained to the substrate. Indices are on the axes of each space group's standard setting. Each crystal was relaxed beforehand in r²SCAN+rVV10 in VASP. The learned potential PET-MAD ranked its faces and endings, and with D3 chose the arrangement, and but for magnetic metals and some other magnets set the film's thinning and inner displacements and each slab's far face, which DFT holds as they are. r²SCAN+rVV10 in our DFT code (PAW, 480 eV, dipole correction) relaxed up to 6 Å on each side of the interface, and the same atoms of each slab alone, for up to three pairs of endings. The values are those of the pair with the highest work of separation less the cost of its two cuts, which is the potential's less what the bare slabs gain in DFT.", "check_against_measurements": {"summary": "The works were compared with published values for 30 pairs. The 6 pairs of solid elements, whose values rest on estimated surface energies, were 0.27 J/m² off (root mean square), but the 24 of a metal on a carbide, nitride or boride, mostly measured as liquid drops and then raised by 28% (the median by which the solid metals' calculated surface energies exceed their liquids' measured surface tensions), were 1.3 J/m² too high on average, and their differences hardly beat predicting none (1.15 against 1.26 J/m²). The work functions of 41 faces, nearly all of elements, were 0.31 eV off, and 0.11 eV too low on average. Works between other compounds, and the distance, are unchecked. About a fifth of the library was added after this comparison: most of its magnets, ordered alloys and semimetals, every crystal of over 24 atoms, and those with Pr, Nd or a noble gas.", "properties": {"work of separation": {"bar": "missed, with an error in a change of 1.18 J/m², against a bar of 0.45 and 1.44 for predicting no change", "least_change_taken_as_resolved": "1.45 J/m²"}, "contact potential": {"bar": "missed, with an error in a change of 0.41 eV, against a bar of 0.30 and 0.82 for predicting no change", "least_change_taken_as_resolved": "0.45 eV"}}}, "warnings": ["Nothing tests how far the two crystals would react in time, or whether this interface could be grown. Other faces, endings or oxygen contents can give very different values."], "substrate": {"formula": "PdCu3", "space_group": "Pm-3m", "lattice_lengths_A": [3.665, 3.665, 3.665], "face": "(111)", "cells_in_the_ending": 1, "outer_planes_before_relaxing": "PdCu₃, PdCu₃ at 2.1 Å", "on_the_relaxed_bare_face": "each element's outermost atom lies at a depth of 0.0 Å for Pd and 0.1 Å for Cu", "bare_work_function_eV": 4.92}, "film": {"formula": "Ag", "space_group": "Fm-3m", "lattice_lengths_A": [4.083, 4.083, 4.083], "face": "(111)", "cells_in_the_ending": 1, "outer_planes_before_relaxing": "Ag, Ag at 2.4 Å", "note": "The lattice lengths are the unstrained crystal's, and the bare levels the strained film's.", "bare_work_function_eV": 4.4}, "fit": "3 cells of Ag(111) on 1 of PdCu₃(111), with [11-2] along [10-1], in 23.3 Å² and 39 atoms; the film is strained by +3.7% and +3.7% in the plane and −2.7% along its normal", "values": {"work_of_separation_J_per_m2": 2.6, "shortest_distance_across_A": 2.54, "contact_potential_eV": -0.52}, "standard_errors": {}, "definitions": {"work_of_separation_J_per_m2": "The energy to part the interface into two relaxed slabs, with the film still strained.", "shortest_distance_across_A": "The shortest distance between an atom of the substrate and one of the film.", "contact_potential_eV": "The film's work function less the substrate's, on the bare faces that join."}, "search": ["the learned potential PET-MAD, with D3's dispersion, relaxed 32 placings, and has a work of separation of 2.78 J/m² for this one", "PdCu₃ ends, before relaxing and in one cell of its face, in PdCu₃, PdCu₃ at 2.1 Å"], "other_endings": [], "bonding": "shortest distance across 2.54 Å (Ag–Cu, the film's atom first); contacts within 1.17 times their covalent radii and 0.7 Å of both atoms' shortest: Ag–Cu 21.5 per nm² at 2.54–3.20 Å, Ag–Pd 12.9 per nm² at 2.81–2.88 Å", "structure": {"cell_A": [[5.183, 0.0, 0.0], [-2.592, 4.489, 0.0], [0.0, 0.0, 35.84]], "symbols": "Pd Cu Cu Cu Pd Cu Cu Cu Pd Cu Cu Cu Pd Cu Cu Cu Pd Cu Cu Cu Pd Cu Cu Cu Ag Ag Ag Ag Ag Ag Ag Ag Ag Ag Ag Ag Ag Ag Ag", "substrate_atoms": 24, "positions_from_the_learned_potential_A": [[2.59, 1.5, 6.94], [-1.32, 3.76, 7.0], [-0.0, 1.47, 6.99], [1.32, 3.76, 6.99], [-0.0, 3.0, 9.06], [3.88, 0.76, 9.06], [2.59, 2.99, 9.06], [1.3, 0.76, 9.06], [0.0, 0.0, 11.15], [1.29, 2.25, 11.16], [-0.0, 4.49, 11.16], [-1.3, 2.25, 11.16], [2.6, 1.49, 13.25], [-1.3, 3.74, 13.24], [0.0, 1.5, 13.24], [1.3, 3.74, 13.24], [-0.01, 2.98, 15.33], [3.91, 0.74, 15.34], [2.58, 3.01, 15.35], [1.29, 0.74, 15.34], [0.02, 0.0, 17.52], [1.29, 2.2, 17.41], [2.65, 0.03, 17.39], [3.84, 2.27, 17.42], [-1.61, 2.96, 28.9], [-0.75, 4.45, 26.62], [-2.48, 4.46, 24.34], [-1.61, 2.96, 22.06], [-0.79, 4.46, 19.78], [0.98, 4.46, 28.9], [-0.75, 1.46, 26.62], [2.71, 1.46, 24.34], [0.97, 4.46, 22.04], [-0.74, 1.46, 19.78], [0.98, 1.46, 28.9], [1.84, 2.96, 26.62], [0.11, 2.96, 24.34], [0.98, 1.47, 22.05], [1.87, 2.96, 19.78]], "relaxed_positions_A": [[2.59, 1.5, 6.94], [-1.32, 3.76, 7.0], [-0.0, 1.47, 6.99], [1.32, 3.76, 6.99], [-0.0, 3.0, 9.06], [3.88, 0.76, 9.06], [2.59, 2.99, 9.06], [1.3, 0.76, 9.06], [0.0, 0.0, 11.15], [1.29, 2.25, 11.16], [-0.0, 4.49, 11.16], [-1.3, 2.25, 11.16], [2.59, 1.5, 13.27], [-1.3, 3.74, 13.26], [0.0, 1.49, 13.25], [1.3, 3.74, 13.25], [0.01, 2.98, 15.35], [3.92, 0.74, 15.36], [2.59, 3.0, 15.37], [1.29, 0.73, 15.36], [0.02, -0.01, 17.53], [1.29, 2.19, 17.43], [2.65, 0.02, 17.4], [3.85, 2.25, 17.43], [-1.61, 2.97, 28.92], [-0.74, 4.46, 26.63], [-2.47, 4.46, 24.35], [-1.6, 2.97, 22.07], [-0.78, 4.46, 19.79], [0.98, 4.46, 28.92], [-0.74, 1.47, 26.63], [2.71, 1.47, 24.35], [0.98, 4.46, 22.06], [-0.73, 1.47, 19.8], [0.98, 1.47, 28.92], [1.85, 2.97, 26.63], [0.12, 2.97, 24.35], [0.98, 1.48, 22.07], [1.87, 2.97, 19.8]], "largest_force_eV_per_A": 0.019}, "run_times": ["structure search with the learned potential PET-MAD and D3 (39 atoms): 106 s on 16 vCPUs (AMD EPYC).", "r²SCAN+rVV10 relaxation of a slab in our DFT code, 3 runs (15 to 39 atoms): 18 to 88 s each on 16 vCPUs (AMD EPYC).", "r²SCAN+rVV10 single point of a slab in our DFT code, 3 runs (15 to 39 atoms): 18 to 94 s each on 16 vCPUs (AMD EPYC)."]}